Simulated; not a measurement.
{"formula": "La2CuGaSe5", "space_group": "Cmc2_1", "property": "point defect", "of": {"defect": "La on Ga's site"}, "method": {"name": "HSE06 supercell at one k-point, with the atoms held where r²SCAN+rVV10 left them after a search in PBEsol, and corrected for its size", "program": "VASP 6.6.1, with our DFT code for the band gap and the permittivities, and pydefect 0.10.1 for the correction", "known_error": "This sort of defect wasn't checked systematically, but donors' levels deeper than 0.1 eV were 0.3 eV from measured ones on average, and anion vacancies' 0.5 eV; it binds localised holes less deeply than our study in r²SCAN, by up to 2 eV in the widest gaps."}, "notes": ["Charges from +2 to −2 were calculated, in a supercell of 54 atoms whose images lie 10.9 Å apart. There, at one mean-value k-point, away from Γ, VASP relaxed 16 defect structures with PBEsol, and then, with r²SCAN+rVV10, the best at each charge that the defect held. A relaxation stops, often at its first step in the second functional, once it is predicted to gain under 4 meV more in the first or 8 meV in the second, and that gain is counted. One that runs out of steps may have up to 50 meV left. The size correction (after Kumagai and Oba) uses a static permittivity of 16.7 to 18.6 by axis.", "An electron that might trap itself beside it wasn't sought. Only the nearest neighbours are listed, so longer bonds may be left out.", "The remaining notes are on the crystal's structure and ground state.", "r²SCAN+rVV10 puts Cu's and Ag's filled d levels too high, so such a compound's gap is typically 0.6 to 1.1 eV too narrow, and can close."], "caution": "Some of these results are doubtful; see the notes after them.", "values": {"host_band_gap_eV": 1.4, "stable_charges": [0], "transition_levels": []}, "structure": {"cell": {"a": 4.085, "b": 17.989, "c": 11.919}, "sites": [["La", "4a", 0, 0.1174, 0], ["La", "4a", 0, 0.1323, 0.3838], ["Cu", "4a", 0, 0.2457, 0.6018], ["Ga", "4a", 0, 0.4259, 0.2312], ["Se", "4a", 0, 0.0434, 0.6251], ["Se", "4a", 0, 0.2933, 0.0264], ["Se", "4a", 0, 0.3136, 0.3373], ["Se", "4a", 0, 0.3614, 0.6894], ["Se", "4a", 0, 0.4992, 0.903]], "relaxed_in": "r²SCAN+rVV10", "starting_structure": "a calculated one from the Alexandria database"}, "ground_state": {"method": "r²SCAN+rVV10", "program": "our DFT code", "energy_above_hull_meV_per_atom": 43, "magnetic_order": "none"}, "notes_on_the_results": {"notes": ["VASP then ran HSE06 on two of the defect's structures and on the perfect cell, with the atoms held. Those are the states that were stable in r²SCAN or might become so, with any other spin that lay lowest in PBEsol but that neither of the two could hold, and the hybrid hasn't tested any other charge. The valence-band top is the perfect cell's highest level, moved by r²SCAN's step from its k-point to the true top, and the gap of 1.4 eV is HSE06's by our DFT code.", "The defect is neutral at every Fermi level, with no level found in the gap. No positive state was found to be stable in the gap. No negative state was found to be stable in the gap.", "Counting from the valence-band top, the study from r²SCAN+rVV10's energies, in the same gap, has (+1/0) at 0.03 eV. That study's energy at a charge of +1 isn't plain r²SCAN's, whose self-interaction tends to spread a carrier. The trapped hole's energy is taken from its orbital, as calculated in the same structure without that carrier.", "At a charge of 0, it has 5 Se at 2.78 to 3.00 Å, where Ga had 4 Se at 2.38 to 2.46 Å, and lies 0.4 Å off the site.", "In HSE06 some of the charge is in a band at a charge of +1, so that state is left out.", "Where La has a partly filled d or f shell, its levels are less sure, since its structures and spins come from semilocal functionals, and a hybrid too can misplace such a shell. Much of the conduction-band bottom lies on La, whose 4f levels r²SCAN+rVV10 misplaces, so the defect's levels are less sure than usual."]}, "run_times": {"this_property": ["Our DFT code, r²SCAN single point, 2 runs (18 atoms): 20 s (24 k-points) and 55 s (120 k-points) on 4 vCPUs (AMD EPYC).", "Our DFT code, r²SCAN single point with band energies (18 atoms, 81 k-points, bands at 86 k-points): 35 s on 16 vCPUs (AMD EPYC).", "Our DFT code, r²SCAN single point with band energies, 2 runs (18 atoms, 81 k-points, bands at 4 k-points): 42 to 49 s each on 4 vCPUs (AMD EPYC).", "Our DFT code, HSE06 single point (18 atoms, 60 k-points): 5.3 min on 32 vCPUs (AMD EPYC).", "Our DFT code, r²SCAN DFPT Γ-point phonons, permittivity and Born charges with their ground state (18 atoms, 81 k-points, 192-point k-mesh for the density and further k-points of its own for the field's response): 5.6 min on 16 vCPUs (AMD EPYC).", "pydefect, finite-size charge corrections, 19 runs: 2 to 4 s each on 4 vCPUs (AMD EPYC), summing to 44 s.", "Its runs, timed or not, include those on the perfect crystal, and the semilocal search for the defect's structures."]}}